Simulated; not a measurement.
{"formula": "CaLa5Te6", "space_group": "C2/m", "property": "electric field gradients and quadrupole couplings", "method": {"name": "r²SCAN+rVV10", "program": "dft", "known_error": "In our tests on 74 crystals, 83 quadrupole couplings of various elements lay typically 10% from the measured ones, and within 25% four times in five, though small ones can be far off."}, "notes": ["The gradients are for atoms at rest. Vzz is the tensor's principal value of largest size. A coupling is the size of eQVzz/h, for the isotope's tabulated quadrupole moment Q (Stone, IAEA, INDC(NDS)-0833, 2021). A site's number counts its element's sites in the structure's order.", "Spin–orbit coupling is left out, which can move the gradients at and beside Te. In our tests it moved some heavy elements' by next to nothing, and Bi's in Bi₂Se₃ by over half."], "caution": "Some of these results are doubtful; see the notes after them.", "values": {"sites": {"Ca": {"Vzz_1e21_V_per_m2": -0.04}, "La1": {"Vzz_1e21_V_per_m2": 1.44, "asymmetry": 0.48, "Vzz_axis": "towards a neighbouring Te", "isotope": "139La", "quadrupole_coupling_size_MHz": 7.15, "highest_NQR_line_MHz": 1.49}, "La2": {"Vzz_1e21_V_per_m2": 0.3, "asymmetry": 0.24, "Vzz_axis": "at 54° to its shortest bond (to Te)", "isotope": "139La", "quadrupole_coupling_size_MHz": 1.5, "highest_NQR_line_MHz": 0.32}, "La3": {"Vzz_1e21_V_per_m2": -0.85, "asymmetry": 0.02, "Vzz_axis": "towards a neighbouring Te", "isotope": "139La", "quadrupole_coupling_size_MHz": 4.25, "highest_NQR_line_MHz": 0.91}, "Te1": {"Vzz_1e21_V_per_m2": 1.31, "asymmetry": 0.71}, "Te2": {"Vzz_1e21_V_per_m2": 1.43, "asymmetry": 0.47}}}, "structure": {"cell": {"a": 7.899, "b": 13.649, "c": 7.884, "beta": 109.42}, "sites": [["Ca", "2a", 0, 0, 0], ["La", "2d", 0, 0.5, 0.5], ["La", "4g", 0, 0.3339, 0], ["La", "4h", 0, 0.1692, 0.5], ["Te", "4i", 0.2433, 0, 0.7531], ["Te", "8j", 0.2442, 0.1628, 0.2449]], "relaxed_in": "r²SCAN+rVV10", "starting_structure": "a calculated one from the Alexandria database"}, "ground_state": {"method": "r²SCAN+rVV10", "program": "dft", "energy_above_hull_meV_per_atom": 17, "magnetic_order": "none"}, "notes_on_the_results": {"notes": ["At La2, a coarser mesh of k-points changes the gradient by 11%.", "At Ca, Te1 and Te2, a coarser mesh of k-points may change the gradient by up to a quarter, or by 0.04 × 10²¹ V/m² where it is small.", "At Ca the asymmetry comes out as 0.67, and 43Ca's coupling and highest NQR line as 0.038 and 0.008 MHz. Only Vzz is given as a value, and it shows only that the gradient is near zero, since in a metal so small a one may be mostly the k-mesh's noise."]}, "run_times": {"this_property": ["r²SCAN+rVV10 single point with electric field gradients, 2 runs (12 atoms): 26 s (294 k-points) and 32 s (8×8×8 k-mesh) on 16 vCPUs."]}}